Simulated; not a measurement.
{"formula": "BaBAsS4", "space_group": "Pnma", "property": "lattice thermal conductivity", "of": {"temperature_K": 600}, "method": {"name": "the phonons' Boltzmann equation with three-phonon, four-phonon and isotope scattering, and wave-like tunnelling between branches, on forces from r²SCAN+rVV10", "program": "The DFT code, phono3py 4.13 and FourPhonon 1.3, with our own scripts for the force constants", "known_error": "In our test of r²SCAN near 300 K on 7 crystals with such strongly damped phonons, it was typically a factor of 1.4 from the measured value, and mostly too low."}, "notes": ["The crystal is taken as perfectly ordered, and any mixing of its elements on one kind of site, as in a solid solution, would usually lower the conductivity, and greatly if their masses differ widely.", "The conductivity is a mean over directions, for the perfect lattice as it is at 0 K, whether or not that survives to this temperature.", "The force constants were fitted to the forces in 50 randomly displaced supercells, with Born charges found by perturbation theory with r²SCAN.", "The strongest bonds set the cubic forces' share, which says little of a loosely held atom.", "The carriers' medians are weighted by the heat that each mode carries, and that of the free path needn't be the product of the other two. These medians follow whichever modes still carry the heat, so more scattering can raise them.", "Branches are counted from the lowest at each wavevector.", "The phonons' mesh has 225 wavevectors, and a listed mode's share of the heat is that of all its equivalent wavevectors together. The modes nearest Γ also stand for the longer waves that the mesh misses, so their shares, and those of the lowest frequencies, depend on the mesh. The four-phonon rates are sampled at random, so the lifetime and share of a mode that is scattered mostly that way can be far off.", "Tunnelling between branches is in the conductivity, and is left out of the shares of the heat and of the medians.", "An element's sites are numbered in the order in which the structure lists them.", "Wavevectors q are in the reciprocal axes of the conventional cell.", "The remaining notes are on the crystal's structure and ground state.", "The gap in r²SCAN+rVV10 is typically 20 to 30% too narrow, by our tests."], "caution": "Some of these results are doubtful; see the notes after them.", "structure": {"cell": {"a": 9.589, "b": 6.13, "c": 11.722}, "sites": [["Ba", "4c", 0.0233, 0.25, 0.1697], ["B", "4c", 0.3095, 0.25, 0.955], ["As", "4c", 0.1967, 0.25, 0.524], ["S", "4c", 0.3416, 0.25, 0.1034], ["S", "4c", 0.4139, 0.25, 0.5872], ["S", "8d", 0.214, 0.5002, 0.3731]], "relaxed_in": "r²SCAN+rVV10", "starting_structure": "a guess, made by putting other elements into another crystal's structure, and relaxing or resizing it with learned potentials"}, "values": {"conductivity_W_per_m_K": 0.91, "conductivity_by_axis_W_per_m_K": null, "isotopically_pure_conductivity_W_per_m_K": 0.91, "conductivity_in_100_nm_grains_W_per_m_K": 0.81, "frequency_below_which_heat_is_carried_in_100_nm_grains_cm-1": {"50%": 41, "90%": 164}, "percent_of_heat_by_the_lowest_three_branches_in_100_nm_grains": 48, "lattice_thermal_diffusivity_mm2_per_s": 0.57, "isochoric_heat_capacity_MJ_per_m3_K": 1.59, "heat_carriers": {"median_free_path_nm": 8.0, "median_speed_km_per_s": 2.0, "median_lifetime_ps": 3.7, "percent_of_heat_capacity_that_carries_half_the_heat": 1.3}, "frequency_below_which_heat_is_carried_cm-1": {"50%": 37, "90%": 115}, "percent_of_heat_by_frequency_cm-1": {"0 to 50": 62, "50 to 100": 27, "100 to 150": 3, "150 to 200": 1, "200 to 250": 0, "250 to 300": 2, "300 to 350": 3, "over 350": 3}, "percent_of_heat_by_branch": {"1": 17, "2": 19, "3": 18, "4": 5, "5": 4, "6": 1, "7 to 84": 36}, "modes_that_carry_the_most_heat": [{"branch": 3, "at": "q = (0, 0, 1/5)", "equivalent_wavevectors": 2, "frequency_cm-1": 22, "speed_km_per_s": 3.8, "lifetime_ps": 20, "percent_of_heat": 3.5}, {"branch": 2, "at": "q = (0, 1/9, 1/5)", "equivalent_wavevectors": 4, "frequency_cm-1": 23, "speed_km_per_s": 2.9, "lifetime_ps": 15, "percent_of_heat": 2.9}, {"branch": 3, "at": "q = (0, 1/9, 0)", "equivalent_wavevectors": 2, "frequency_cm-1": 35, "speed_km_per_s": 4.8, "lifetime_ps": 7.1, "percent_of_heat": 2.2}, {"branch": 3, "at": "q = (1/5, 1/9, 0)", "equivalent_wavevectors": 4, "frequency_cm-1": 36, "speed_km_per_s": 4.3, "lifetime_ps": 4.5, "percent_of_heat": 2.1}, {"branch": 2, "at": "q = (1/5, 1/9, 1/5)", "equivalent_wavevectors": 8, "frequency_cm-1": 29, "speed_km_per_s": 2.4, "lifetime_ps": 7.3, "percent_of_heat": 1.9}, {"branch": 2, "at": "q = (1/5, 1/9, 0)", "equivalent_wavevectors": 4, "frequency_cm-1": 24, "speed_km_per_s": 2.9, "lifetime_ps": 8.9, "percent_of_heat": 1.8}, {"branch": 3, "at": "q = (1/5, 0, 0)", "equivalent_wavevectors": 2, "frequency_cm-1": 24, "speed_km_per_s": 3.3, "lifetime_ps": 10, "percent_of_heat": 1.8}, {"branch": 4, "at": "q = (1/5, 0, 1/5)", "equivalent_wavevectors": 4, "frequency_cm-1": 31, "speed_km_per_s": 3.3, "lifetime_ps": 6.3, "percent_of_heat": 1.7}], "heat_capacity_weighted_anharmonic_linewidth_percent_of_frequency": 6.2, "that_linewidth_without_four_phonon_scattering_percent": 3.6, "cubic_forces_at_classical_thermal_displacements_percent_of_harmonic": 25, "four_phonon_percent_of_heat_carrying_phonons_scattering": 24, "tunnelling_percent_of_conductivity": 21}, "ground_state": {"method": "r²SCAN+rVV10", "program": "dft", "energy_above_hull_meV_per_atom": 0, "magnetic_order": "none"}, "notes_on_the_results": {"notes": ["The values by direction aren't settled, since the mesh of phonons is too coarse for them.", "The conductivity would be 31% higher without four-phonon scattering, and 1% lower in the relaxation-time approximation.", "Our own correction for the longest sound waves, which phono3py's mesh samples poorly, gives 10% of the conductivity.", "The grains' walls are taken to scatter every phonon. The conductivity in grains includes 0.19 W/(m K) of tunnelling, which was calculated again with the walls' scattering added to the modes' widths.", "Tunnelling isn't calculated again for the mean values without four-phonon scattering and with one isotope of each element, but is held at 0.19 W/(m K).", "By the fitted force constants, the lowest optical mode at Γ is 34 cm⁻¹, moving the atoms mostly along b, with 59% of its kinetic energy on Ba, 24% on S (11% on S2) and 15% on As; and the lowest mode of the waves that double the cell, at q = (1/2, 0, 0), is 19 cm⁻¹, moving the atoms mostly along b, with 46% of its kinetic energy on Ba, 35% on S (16% on S3) and 16% on As. Under 40 cm⁻¹ the fit can be off by tens of cm⁻¹, and can hide a weak instability. A mode can be low because its atoms are heavy, so these shares needn't show which atom is held most loosely.", "At 600 K its phonons are strongly damped. Heat then also shifts their frequencies, which is left out, and can change the value by a third or more.", "A separate calculation of its harmonic spectrum, by frozen waves, found no imaginary mode at its own wavevectors."]}, "run_times": {"this_property": ["Drawing of randomly displaced supercells: 2 s on 4 vCPUs (AMD EPYC).", "r²SCAN+rVV10 single point, 54 runs: from 12 s (84 atoms, 4 k-points) to 67 s (140 atoms, 4 k-points) on 16 vCPUs, summing to 23 min.", "r²SCAN DFPT permittivity and Born charges with their ground state (28 atoms, 24 k-points, further k-points of its own for the field's response): 90 s on 16 vCPUs (AMD EPYC).", "phono3py and FourPhonon, phonon Boltzmann transport with three-phonon scattering and randomly sampled four-phonon processes, after a fit of force constants to given forces (28 atoms, 225 three-phonon q-points): 4.5 min on 16 vCPUs (Intel Xeon).", "Together these used 7.7 vCPU-hours."]}}